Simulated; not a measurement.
{"formula": "CaZnCo2F8", "space_group": "Cmmm", "property": "orbital make-up of the electronic states", "method": {"name": "r²SCAN+U (U = 2.3 eV on Co), with Löwdin's projections of the states", "program": "our DFT code", "known_error": "In our tests on eleven compounds of Cr to Ni, VASP's U, which acts on other orbitals than our DFT code's, gave the d states 1 to 9 points more of the valence edge, in one made the lowest empty state another band's, and moved the d states' centre up by up to 0.4 eV and the anion's p down by up to 0.6 in the five where those were compared, while another choice of orbitals often changes a share by 10 to 60% of itself."}, "notes": ["Our DFT code projects the states on free atoms' orbitals, made orthogonal by Löwdin's method, and our own script averages over energy, so counts and shares are approximate.", "A shell's centre is the mean energy of the middle 80% of its filled states, over all its element's atoms, and its marks are the means around their 10% and 90% points. Its count includes its share of the bonds, so a formally empty shell has one too.", "What a shell has below the lowest energy that is counted, as in the 2s bands of N, O and F, is left out, so its count can be short.", "In our tests against measurement (in arXiv:1505.05245 and arXiv:2007.11150), r²SCAN put the d states of Zn and Cd 1.6 to 3.2 eV too high.", "Energies are from the valence-band top, and states are counted down to −12 eV, or −17 for Zn 3d. A shell may have gaps between its marks, so its centre is a mean and needn't be a level. Weight in a distant band can pull a mark far out, and the centre too.", "The U lowers the filled states of the shell that it acts on and raises the empty ones, so these figures depend on its size.", "The shares of the highest filled and the lowest empty state are means over any states that are degenerate with them. Those within 0.3 eV can differ, since a flatter band nearby can outweigh that state.", "The rest of the states lies in shells that aren't named, such as most elements' outer s, or in no orbital, as between the atoms. Most metals' empty p shells aren't projected on, so their neighbours' counts and shares take in part of that weight.", "The empty d shell of Ca is projected on for the shares, and not for the counts.", "The d shell of Ca is wide enough to take in part of the neighbours' states, so its weight in the filled states can be too high.", "The remaining notes are on the crystal's structure and ground state.", "In our tests on five chlorides and bromides, the gap in r²SCAN with a U was up to 1.5 eV too narrow. We have tested no fluoride, whose gap may be several eV too narrow.", "r²SCAN+U can choose the wrong magnetic order, or give one to a crystal that really has none."], "caution": "The crystal's structure or ground state is in some doubt; see the notes after the results.", "values": {"filled_shells": {"Zn 3d": {"electrons_per_atom": 10.0, "centre_eV": -4.08, "lower_mark_eV": -5.7, "upper_mark_eV": -2.2}, "Co 3d": {"electrons_per_atom": 7.1, "centre_eV": -2.11, "lower_mark_eV": -5.2, "upper_mark_eV": -0.1}, "F 2p": {"electrons_per_atom": 5.8, "centre_eV": -3.83, "lower_mark_eV": -5.6, "upper_mark_eV": -2.1}}, "shares_within_0.3_eV_of_the_valence_band_top_percent": {"Co 3d": 87, "F 2p": 12}, "shares_within_0.3_eV_of_the_conduction_band_bottom_percent": {"Co 3d": 97, "F 2p": 3, "the rest": 1}, "shares_of_the_highest_filled_state_percent": {"Co 3d": 84, "F 2p": 15}, "shares_of_the_lowest_empty_state_percent": {"Co 3d": 97, "F 2p": 2, "the rest": 1}}, "structure": {"cell": {"a": 6.764, "b": 6.857, "c": 6.523}, "sites": [["Ca", "2a", 0, 0, 0], ["Zn", "2d", 0, 0, 0.5], ["Co", "4l", 0, 0.5, 0.2588], ["F", "4i", 0, 0.3212, 0], ["F", "4j", 0, 0.3027, 0.5], ["F", "8o", 0.2025, 0, 0.2707]], "relaxed_in": "r²SCAN+U (U = 2.3 eV on Co)", "starting_structure": "a calculated one from the Alexandria database"}, "ground_state": {"method": "r²SCAN+U", "program": "our DFT code", "energy_above_hull_meV_per_atom": 37, "magnetic_order": "antiferromagnetic"}, "notes_on_the_results": {"notes": ["The remaining notes are on the crystal's structure and ground state.", "The electrons with a U may settle in several states, and this is the lowest that a search found in this cell."]}, "run_times": {"this_property": ["Our DFT code, r²SCAN+U single point with density of states, 2 runs (24 atoms, 80 k-points, 588-point k-mesh for the density of states, spin-polarised): 57 to 61 s each on 16 vCPUs (AMD EPYC).", "Of these, the runs added for the analysis of the shells (methods run: r²SCAN+U) used 15 vCPU-minutes.", "Of these, the runs added for the analysis of the band edges (methods run: r²SCAN+U) used 16 vCPU-minutes.", "A calculation may also rest on runs that weren't added for it."]}}